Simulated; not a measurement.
{"formula": "Sc6Ir5Zn", "space_group": "Immm", "property": "electric field gradients and quadrupole couplings", "method": {"name": "r²SCAN", "program": "dft", "known_error": "These runs use's own PAW data, which differ from the ground state's."}, "notes": ["The gradients are for atoms at rest. Vzz is the tensor's principal value of largest size. A coupling is the size of eQVzz/h, for the isotope's tabulated quadrupole moment Q (Stone, IAEA, INDC(NDS)-0833, 2021). A site's number counts its element's sites in the structure's order.", "Spin–orbit coupling is left out, which can move the gradients at and beside Ir. In our tests it moved some heavy elements' by next to nothing, and Bi's in Bi₂Se₃ by over half."], "caution": "Some of these results are doubtful; see the notes after them.", "values": {"sites": {"Sc1": {"Vzz_1e21_V_per_m2": -1.82, "asymmetry": 0.69, "isotope": "45Sc", "quadrupole_coupling_size_MHz": 9.7, "highest_NQR_line_MHz": 1.97}, "Sc2": {"Vzz_1e21_V_per_m2": 1.64, "asymmetry": 0.26, "isotope": "45Sc", "quadrupole_coupling_size_MHz": 8.71, "highest_NQR_line_MHz": 1.85}, "Ir1": {"Vzz_1e21_V_per_m2": -3.5, "asymmetry": 0.62, "Vzz_axis": "along b", "isotope": "191Ir", "quadrupole_coupling_size_MHz": 69.2, "highest_NQR_line_MHz": 36.7}, "Ir2": {"Vzz_1e21_V_per_m2": -1.71, "asymmetry": 0.61, "Vzz_axis": "along b", "isotope": "191Ir", "quadrupole_coupling_size_MHz": 33.8, "highest_NQR_line_MHz": 17.9}, "Ir3": {"Vzz_1e21_V_per_m2": 1.69, "asymmetry": 0.43, "Vzz_axis": "along a", "isotope": "191Ir", "quadrupole_coupling_size_MHz": 33.4, "highest_NQR_line_MHz": 17.2}, "Zn": {"Vzz_1e21_V_per_m2": -1.54, "asymmetry": 0.1, "isotope": "67Zn", "quadrupole_coupling_size_MHz": 4.55, "highest_NQR_line_MHz": 1.36}}}, "structure": {"cell": {"a": 4.58, "b": 6.389, "c": 13.775}, "sites": [["Sc", "4g", 0, 0.2465, 0], ["Sc", "8l", 0, 0.2514, 0.3317], ["Ir", "2b", 0, 0.5, 0.5], ["Ir", "4i", 0, 0, 0.1663], ["Ir", "4j", 0.5, 0, 0.3346], ["Zn", "2c", 0.5, 0.5, 0]], "relaxed_in": "r²SCAN", "starting_structure": "a calculated one from the Alexandria database"}, "ground_state": {"method": "r²SCAN", "program": "dft", "energy_above_hull_meV_per_atom": 7, "magnetic_order": "none"}, "notes_on_the_results": {"notes": ["At Ir1, a coarser mesh of k-points changes the gradient by 14%.", "At Ir2, a coarser mesh of k-points changes the gradient by 10%.", "At Ir3, a coarser mesh of k-points changes the gradient by 17%.", "By Löwdin's projections in the DFT code, Ir1's d orbitals hold 8.14 electrons, and dxy + dx²−y² − (dxz + dyz)/2 − dz² is −0.02, with z along the axis of Vzz; Ir2's d orbitals hold 8.13 electrons, and dxy + dx²−y² − (dxz + dyz)/2 − dz² is +0.02, with z along the axis of Vzz; Ir3's d orbitals hold 8.13 electrons, and dxy + dx²−y² − (dxz + dyz)/2 − dz² is −0.02, with z along the axis of Vzz. These counts move charge from anions to cations, so they compare only between sites with like neighbours, and to about 0.03 electron. A positive imbalance makes Vzz more positive, but uneven p orbitals, which aren't counted, often outweigh it.", "The gradient at Ir1, Ir2 and Ir3 is less sure than the known error says.", "At Sc1, Sc2 and Zn, a coarser mesh of k-points may change the gradient by up to a quarter, or by 0.04 × 10²¹ V/m² where it is small."]}, "run_times": {"this_property": ["r²SCAN single point with electric field gradients (12 atoms, 960 k-points): 2.5 min on 4 vCPUs (Intel Xeon).", "r²SCAN single point with electric field gradients on a coarser k-mesh as a check (12 atoms, 480 k-points): 36 s on 4 vCPUs (Intel Xeon).", "r²SCAN single point (12 atoms, 480 k-points): 17 s on 16 vCPUs (AMD EPYC).", "Together these used 17 vCPU-minutes."]}}